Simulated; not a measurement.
{"formula": "B0.933Pd0.067N", "space_group": "P6_3/mmc", "property": "random alloy", "of": {"alloy": "B1-xPdxN", "x": 0.067}, "method": {"name": "r²SCAN+rVV10 on a special quasirandom cell of 60 atoms, at 0 K and without the entropy of mixing; the gap is HSE06's without spin–orbit coupling, from that cell's highest filled level to its lowest empty one", "program": "The DFT code, and icet 4.0 for the arrangement", "known_error": "In our one test on a magnet of a 4d or 5d metal HSE06's gap was about 2 eV wider than the measured one, and in 44 magnetic insulators of 3d metals it missed by 0.7 eV on average."}, "notes": ["The gap is that of one small arrangement, whose outermost levels may lie on a few atoms, so it can differ in a larger cell.", "In our tests two codes' mixing energies differed by up to 1.3 meV per atom, which here would be 0.04 eV in the interaction parameter.", "Without a U, r²SCAN's gap in a compound with moments on an open d shell can be several times too narrow, or missing.", "The cell holds only 2 Pd atoms, so it is a rough stand-in for a random alloy.", "The distances are means over each shared site's 3 nearest atoms in the structure that is given, and leave out any bond that the cell has formed since."], "caution": "Some of these results are doubtful; see the notes after them.", "structure": {"cell": {"a": 2.517, "c": 6.959}, "sites": [[{"B": 0.933, "Pd": 0.067}, "2c", "1/3", "2/3", 0.25], ["N", "2d", "1/3", "2/3", 0.75]], "relaxed_in": "r²SCAN+rVV10", "starting_structure": "one between the relaxed BN and PdN, both begun in the structure of BN, which is a measured one from the Crystallography Open Database"}, "values": {"band_gap_eV": 1.93, "mixing_energy_meV_per_atom": 96.7, "interaction_parameter_eV_per_shared_site": 3.108, "formation_energy_eV_per_atom": -1.143, "net_spin_moment_μB_per_atom": 0.03, "mean_sizes_of_spin_moments_in_atomic_spheres_μB": {"Pd": 0.31}, "density_g_per_cm3": 2.74, "volume_Å3_per_atom": 9.45, "volume_above_vegards_law_percent": 4.0, "mean_lengths_of_the_given_structures_bonds_Å": {"B–N": 1.45, "Pd–N": 2.01}}, "ground_state": {"method": "r²SCAN+rVV10", "program": "dft", "energy_above_hull_meV_per_atom": 174}, "notes_on_the_results": {"notes": ["The cell didn't keep the structure that is given, since its atoms moved up to 1.4 Å from their sites and it was strained by 8%, so its values are those of a distorted form.", "PdN keeps this space group, but differs much from BN in its atoms' places or its cell's shape, and the mixing energy and Vegard's law are taken from that form.", "By a learned potential, BN would distort in this structure and gain 4 meV per atom. Its energy and volume leave that out, while the alloy's cell was free to distort, so the mixing energy may be too low, and the departure from Vegard's law may be the distortion's.", "By a learned potential, PdN would distort in this structure and gain 201 meV per atom. Its energy and volume leave that out, while the alloy's cell was free to distort, so the mixing energy may be too low, and the departure from Vegard's law may be the distortion's.", "Among measured and predicted phases the hull is of BN (P6_3/mmc), solid N2 (P4_2/mnm) and Pd, and lies 77 meV per atom below those end members.", "Neither end member was found to have moments, and the cell was started with parallel spins on Pd. Another cell, which was started without spin, gave a mixing energy of 97.9 meV per atom, at x = 0.0667. No other start was tried, so a lower state may exist.", "The structure is the supercell's average, in BN's symmetry, and the atoms lie up to 1.42 Å from its sites. A learned potential took the relaxation's first steps, and DFT finished it.", "The formation energy is relative to α-rhombohedral B, fcc Pd (ferromagnetic in r²SCAN+rVV10, unlike the real metal; the moments lower that metal by about 10 meV per Pd atom) and N₂ molecules."]}, "run_times": {"this_property": ["r²SCAN+rVV10 single point (4 atoms, 324 k-points, spin-polarised): 4 s on 4 vCPUs (Intel Xeon).", "r²SCAN+rVV10 relaxation, 3 runs (4 atoms): from 6 s (324 k-points, 2 steps) to 31 s (324 k-points, 10 steps) on 4 vCPUs (Intel Xeon), summing to 43 s.", "r²SCAN+rVV10 single point with band energies, 3 runs (4 atoms, 324 k-points): from 4 s (bands at 38 k-points) to 5 s (bands at 140 k-points) on 4 vCPUs (Intel Xeon), summing to 13 s.", "The learned potential PET-MAD, first guess at the structure, which DFT may not use (4 atoms): 18 s on 4 vCPUs (AMD EPYC).", "r²SCAN+rVV10 single point, 11 runs: from 4 s (4 atoms, 10×10×10 k-mesh, light settings) to 19 s (8 atoms, 450 k-points, spin-polarised, light settings) on 4 vCPUs (Intel Xeon), summing to 2.0 min.", "r²SCAN+rVV10 single point, 3 runs: from 13 s (8 atoms, 500 k-points, spin-polarised, light settings) to 4.9 min (60 atoms, 288 k-points) on 16 vCPUs, summing to 8.1 min.", "r²SCAN+rVV10 relaxation, 6 runs (4 atoms): from 6 s (448 k-points, 4 steps) to 55 s (192 k-points, spin-polarised, 22 steps) on 4 vCPUs (Intel Xeon), summing to 3.2 min.", "r²SCAN+rVV10 relaxation, 3 runs: from 6 s (4 atoms, 5,184 k-points, 5 steps) to 3.7 min (60 atoms, 80 k-points, spin-polarised, 7 steps) on 16 vCPUs, summing to 6.1 min.", "r²SCAN+rVV10 single point with band energies (4 atoms, 1,210 k-points, bands at 333 k-points): 7 s on 4 vCPUs (Intel Xeon).", "r²SCAN+rVV10 single point with band energies, 2 runs (60 atoms, 324 k-points, spin-polarised): 4.0 min (bands at 155 k-points) and 11 min (bands at 52 k-points) on 16 vCPUs.", "The learned potential PET-OMat, relaxations of the shaken end members, with the choice of their supercell (60 atoms): 2.0 min on 4 vCPUs (Intel Xeon).", "icet and the learned potential PET-OMat, search for a special quasirandom structure, and its relaxation to start DFT from (60 atoms): 1.9 min on 4 vCPUs (Intel Xeon).", "r²SCAN+rVV10 relaxation, unconverged, 4 runs (60 atoms, 80 k-points): from 62 s (7 steps) to 8.6 min (spin-polarised, 6 steps) on 16 vCPUs, summing to 19 min.", "HSE06 single point with band energies (60 atoms, 18 k-points, bands at 2 k-points, spin-polarised): 3.8 min on 32 vCPUs (Intel Xeon).", "Together these used 16 vCPU-hours.", "Its runs, timed or not, include those on its pure end members."]}}